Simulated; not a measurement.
{"formula": "LaMn2C2", "space_group": "I4/mmm", "property": "magnetic moments under pressure", "method": {"name": "r²SCAN, from cells of slightly less and more volume with the shape and atoms relaxed, at 0 K", "program": "dft", "known_error": "In our tests of r²SCAN on three strongly magnetic metals, the net moment's fall with pressure was within 12% of the measured one in two of them, but three times too small in YFe₂, and in 29 crystals whose d ln m/d ln V was 1 or more, another meta-GGA found no magnetic order in half, and typically differed by a factor of two in the rest."}, "notes": ["r²SCAN can give V, Cr or Mn moments that are too large, or that the real metal lacks, and may then make it far too soft. In one test, on ten metals in which a third or more of the atoms were of those elements and had at least 1 μB, three bulk moduli were 24 to 43% below the measured ones, and the rest within 18%.", "The remaining notes are on the crystal's structure and ground state.", "r²SCAN can give a metal moments that are too large, or that the real one lacks, and can choose the wrong order."], "values": {"log_moment_slope_with_log_volume": 1.31, "hydrostatic_bulk_modulus_GPa": 141}, "structure": {"cell": {"a": 3.431, "c": 11.019}, "sites": [["La", "2a", 0, 0, 0], ["Mn", "4d", 0, 0.5, 0.25], ["C", "4e", 0, 0, 0.3422]], "relaxed_in": "r²SCAN", "starting_structure": "a calculated one, made by putting other elements into a structure from the Materials Project or the Crystallography Open Database and relaxing it with the learned potential PET-OMat"}, "ground_state": {"method": "r²SCAN", "program": "dft", "energy_above_hull_meV_per_atom": 62, "magnetic_order": "ferromagnetic"}, "notes_on_the_results": {"notes": ["With 2% less and more volume (steps of 0.02 in ln V), and the shape and atoms relaxed, in the same magnetic order, the pressure changes by +2.95 and −2.67 GPa, which is a bulk modulus of 141 GPa. Each 1% of volume changes a by 0.30% and c by 0.41%.", "The integral of the spin density's size, which is 0.93 μB per atom, changes by −2.70% when squeezed and by +2.56% when stretched, so d ln m/d ln V is 1.31. The net moment changes by −0.055 and +0.046 μB per formula unit."]}, "run_times": {"this_property": ["r²SCAN relaxation in a fixed cell, 5 runs (5 atoms, 1,600 k-points, spin-polarised): from 10 s (1 step) to 20 s (3 steps) on 16 vCPUs (Intel Xeon), summing to 69 s."]}}